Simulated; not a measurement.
{"formula": "SrPt4Ge2", "space_group": "P4_2/mnm", "property": "optical response and colour of a metal", "method": {"name": "r²SCAN", "program": "dft", "known_error": "In our tests on 21 metals, its reflectance near 633 nm missed the measured one by 4 percentage points in the median, but by 19 to 28 in copper, TiN and AuAl₂, and in an earlier test by 38 in VN."}, "notes": ["The spectrum is that of independent particles, without local fields or spin–orbit coupling. The free electrons' damping isn't calculated, but taken as 0.1 eV. The transitions between bands are smeared by 0.1 eV, and their lifetimes, which would smooth peaks and dips, are left out.", "A reflectance is a flat surface's at normal incidence, and the colour is that of its mirror reflection in daylight. They and ε are means over polarisations. The film is free-standing and has that mean ε, and the sunlight is AM1.5G. The sphere is far smaller than the wavelength, and a value for a range is a mean over photon energy.", "The lowest plasmon is taken as the first energy at which ε₁ rises through zero with an ε₂ under 2, or under 5 if that zero is sharp. The strongest peak of energy loss can lie far higher. Over 8 eV ε₁ often grazes zero, so the plasmon can be many eV wide, and another zero could have counted. Its energy hasn't been tested against measurement."], "structure": {"cell": {"a": 7.936, "c": 3.946}, "sites": [["Sr", "2a", 0, 0, 0], ["Pt", "8i", 0.1695, 0.5796, 0], ["Ge", "4f", 0.2748, 0.2748, 0]], "relaxed_in": "r²SCAN", "starting_structure": "a calculated one from the Alexandria database"}, "values": {"unscreened_plasma_energy_of_free_electrons_eV": 3.82, "least_unscreened_plasma_energy_over_polarisations_eV": 2.85, "polarisation_of_plasmon_and_onset": "along c", "lowest_plasmon_eV": 14.37, "interband_onset_eV": null, "reflectance_percent": {"450 nm": 50, "550 nm": 59, "633 nm": 58, "650 nm": 58}, "permittivity_at_633_nm": {"ε1": -1.7, "ε2": 24}, "interband_ε2": {"0.5 eV": 55, "0.75 eV": 40, "1 eV": 32, "1.25 eV": 21, "1.5 eV": 24, "2 eV": 23, "3 eV": 12, "5 eV": 6.0}, "plasmonic_quality_−ε1/ε2_at_633_nm": 0.07, "colour_CIELAB": {"L*": 81, "a*": -2, "b*": 7, "C*": 7}, "sunlight_absorbed_by_an_opaque_piece_percent": 42, "daylight_through_a_10_nm_film_percent": 22, "width_of_hyperbolic_range_eV": 0.0, "absorption_of_a_small_sphere_in_water_um2_per_um3": {"400 to 700 nm": 17, "700 to 1350 nm": 5.1}, "mean_interband_ε2_from_800_to_2500_nm": 32}, "ground_state": {"method": "r²SCAN", "program": "dft", "energy_above_hull_meV_per_atom": 23, "magnetic_order": "none"}, "notes_on_the_results": {"notes": ["The free electrons' plasma energy is 3.82 eV (2.9 across c and 5.3 along c). The plasmon is given for light polarised along c, where the crystal conducts best. That polarisation's ε₁ first rises through zero at 4.86 eV, but with an ε₂ of 5.3 that is too damped to count as a plasmon. The lowest zero that is sharp, or has little loss, is the plasmon at 14.37 eV.", "For light polarised along c, the ε₂ of the transitions between bands is already over 1 at 0.3 eV, the lowest energy that is looked at, so no onset is given. A clear window, in which it stays under 1 just above the plasmon, is looked for only where the plasmon lies under 5 eV.", "At 633 nm, by axis, ε is 2.2 + 24i across c and −9.5 + 23i along c. Depending on the polarisation, it reflects 55% across c and 65% along c, a contrast of 9 points by the unrounded values.", "The absorption of a small sphere of it in water has no strong, clear peak between 0.5 and 5 eV, but rises to 56 μm² per μm³ by 5 eV. The sphere's plasmon needs ε₁ near −3.5 and a small ε₂.", "From 1.15 eV to 2.10 eV, ε₁ is negative for one polarisation and positive for another, and that is the widest of several such stretches. But to count as hyperbolic it has to be larger in size than ε₂ in both, and no such range is 0.05 eV wide. Within that stretch it comes nearest at 1.65 eV, where ε is 8.1 + 24i across c and −10 + 30i along c."]}, "run_times": {"this_property": ["r²SCAN single point with independent-particle optics (14 atoms, 224 k-points, 112-point k-mesh for the optics, 236 bands, k·p interpolation between the k-points): 2.5 min on 4 vCPUs (AMD EPYC)."]}}